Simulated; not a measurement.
{"formula": "Ca4MgSi2N6", "space_group": "Fddd", "property": "Seebeck coefficient against doping and temperature", "of": {"carriers": "holes"}, "method": {"name": "Boltzmann equation at a constant relaxation time, on HSE06's bands with spin–orbit coupling, as our own script fitted them to its levels and r²SCAN's", "program": "The DFT code and BoltzTraP2 26.3.1", "known_error": "In our only tests with gaps over 1 eV in r²SCAN, on three oxides and TiCoSb, whose gaps reach 2.2 eV, it fell short of all 14 measured coefficients, typically by a third."}, "notes": ["BoltzTraP2 interpolated the bands from 172 k-points that symmetry leaves distinct, and misses further points near the edges by about 3 meV.", "Each mass is that of one parabolic band with as many holes and the same conductivity or Seebeck coefficient.", "While one sign of carrier conducts, the coefficient depends on how the relaxation time changes with energy, and not on its length. The second set of values has scattering in proportion to the density of states, which in doped crystals missed measurements by more, nearly always falling short, and sometimes had the wrong sign.", "The highest power factor is sought among the dopings of 10¹⁷ to 10²¹ per cm³ that give the coefficient the carriers' own sign, and leave the Fermi level within 0.5 eV of the gap.", "Doping only moves the Fermi level in the static crystal's bands, which is crude at 10²¹ per cm³. Phonon drag and polarons are left out, and whether the crystal can be so doped or so heated isn't calculated.", "The remaining notes are on the crystal's structure and ground state.", "The gap in r²SCAN is typically 20 to 30% too narrow, by our tests."], "caution": "Some of these results are doubtful; see the notes after them.", "structure": {"origin_choice": 2, "cell": {"a": 7.559, "b": 9.624, "c": 19.273}, "sites": [["Ca", "16g", 0.125, 0.125, 0.2876], ["Ca", "16g", 0.125, 0.125, 0.4729], ["Mg", "8a", 0.125, 0.125, 0.125], ["Si", "16e", 0.4682, 0.125, 0.125], ["N", "16f", 0.125, 0.4852, 0.125], ["N", "32h", 0.0884, 0.371, 0.4481]], "relaxed_in": "r²SCAN", "starting_structure": "a guess, made by putting other elements into another crystal's structure, and relaxing or resizing it with learned potentials"}, "values": {"seebeck_coefficient_microvolt_per_K": null}, "ground_state": {"method": "r²SCAN", "program": "dft", "energy_above_hull_meV_per_atom": 0, "magnetic_order": "none"}, "notes_on_the_results": {"notes": ["The fit to HSE06's levels misses by more than our check allows. So the figures are only a guide, and aren't counted as this crystal's values.", "The bands are r²SCAN's, corrected by a fit to HSE06's own levels at 60 k-points. Near the edges the fit misses a point that is left out of it by about 34 meV, on average.", "The bands have a gap of 3.65 eV, against a gap of 3.06 eV in r²SCAN with spin–orbit coupling.", "Within 0.3 eV of their top, the valence bands have maxima at a point near k = (0.47, 0, 0) (2 valleys) and at a point near k = (0.47, 0, 1) (2 valleys, 0.13 eV lower). Here k is in the reciprocal axes of the conventional cell. Near the conduction band's bottom the fit misses one of HSE06's own levels by 79 meV. Valleys with a barrier of under 15 meV between them count as one.", "The values without an axis are for grains of all orientations side by side. It can conduct under 5% as well along b as it does at best, so the coefficient there is of little use."]}, "run_times": {"this_property": ["r²SCAN+SOC single point with band energies, 8 runs (26 atoms, 32 k-points): from 22 s (bands at 9 k-points) to 2.2 min (bands at 67 k-points) on 16 vCPUs (Intel Xeon), summing to 8.4 min.", "Gaussian-process model of a hybrid's correction to the bands, 5 runs: 1 to 3 s each on 4 vCPUs (AMD EPYC), summing to 11 s.", "HSE06+SOC single point with band energies, 8 runs (26 atoms, 15 k-points, light settings): from 47 s to 2.7 min (both of those: bands at 6 k-points) on 32 vCPUs, summing to 14 min.", "BoltzTraP2, band interpolation and Boltzmann transport (26 atoms, 15 bands, 172 irreducible k-points): 12 s on 4 vCPUs (AMD EPYC).", "BoltzTraP2, band interpolation and search for valleys (26 atoms, 15 bands, 172 irreducible k-points): 6 s on 4 vCPUs (AMD EPYC).", "Together these used 9.9 vCPU-hours."]}}